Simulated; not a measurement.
{"formula": "Gd4Si2O7Se3", "space_group": "I4_1/amd", "property": "refractive index and optical absorption", "method": {"name": "r²SCAN by independent particles, moved to HSE06's gap, without excitons, local fields, phonons or spin–orbit coupling", "program": "dft", "known_error": "We have no test on magnets, and in our tests on 54 other crystals with direct gaps over 1.2 eV, it missed the refractive index measured below the gap by 3% on average."}, "notes": ["In a magnet one shift for all transitions is crude, and those within an ion's own shell, which colour many such crystals, are missing. r²SCAN misplaces the f levels of Gd, so the transitions from or to them are unreliable.", "The onsets share the error of HSE06's gap. In our tests on 150 semiconductors to which it gave 1 to 4 eV, HSE06 missed the measured gap by 0.3 eV on average, and was up to about 1 eV too narrow in ionic ones.", "The remaining notes are on the crystal's structure and ground state.", "The gap in r²SCAN is typically 20 to 30% too narrow, by our tests.", "r²SCAN can choose the wrong magnetic order, or give one to a crystal that really has none."], "caution": "The crystal's structure or ground state is in some doubt; see the notes after the results.", "values": {"refractive_index_at_long_wavelengths": 2.25, "electronic_permittivity": 5.05, "refractive_index_at_589_nm": 2.34, "refractive_index_at_589_nm_by_polarisation": {"across c": 2.34, "along c": 2.33}, "birefringence_at_long_wavelengths": 0.007, "birefringence_at_589_nm": 0.008, "abbe_number": 18, "onset_of_direct_absorption_at_1_per_μm_eV": 3.21, "onset_above_band_gap_eV": 0.15, "onset_of_direct_absorption_at_10_per_μm_eV": 3.86, "direct_absorption_at_589_nm_per_μm": 0, "efficiency_of_an_ideal_solar_cell_0.5_μm_thick_by_direct_absorption_percent": 2.7}, "structure": {"origin_choice": 2, "cell": {"a": 11.934, "c": 14.125}, "sites": [["Gd", "16g", 0.1723, 0.4223, 0.875], ["Gd", "16h", 0, 0.0105, 0.3333], ["Si", "16h", 0, 0.1255, 0.0934], ["O", "8e", 0, 0.25, 0.1418], ["O", "16h", 0, 0.0209, 0.1695], ["O", "32i", 0.1199, 0.1094, 0.0402], ["Se", "4a", 0, 0.75, 0.125], ["Se", "4b", 0, 0.25, 0.375], ["Se", "16f", 0.3545, 0, 0]], "relaxed_in": "r²SCAN", "starting_structure": "a calculated one from the Materials Project"}, "ground_state": {"method": "r²SCAN", "program": "dft", "energy_above_hull_meV_per_atom": 0, "magnetic_order": "ferrimagnetic", "kind_of_order_is_decided_in_this_method": false}, "notes_on_the_results": {"notes": ["Every transition is moved up by 0.93 eV, which makes the least direct gap 3.07 eV, as in HSE06. That is also its band gap.", "The transition across r²SCAN's least direct gap, at Γ, is forbidden or nearly so: its Kane energy 2|p|²/m is under 0.01 eV. The first transition at that point whose mean Kane energy is 1 eV or more lies 1.15 eV higher.", "Up to 10 eV, the mean ε₂, smoothed by 0.1 eV, has a peak of 6.7 at 6.6 eV.", "Sunlight (AM1.5G) offers 1.5 mA/cm² above the band gap of 3.07 eV, of which a film 500 nm thick on a mirror, with no reflection at its front, absorbs 1.1. With only the radiative loss of a perfect absorber with that gap, a film's efficiency would be 2.7%.", "The remaining notes are on the crystal's structure and ground state.", "The magnetic order is undecided, since the lowest states are too close to rank with confidence. Its opposed Gd moments are equal, as in an antiferromagnet, and it counts as ferrimagnetic only because no symmetry relates their sites."]}, "run_times": {"this_property": ["HSE06 single point (64 atoms, 4 k-points, spin-polarised): 88 s on 32 vCPUs (Intel Xeon).", "r²SCAN single point with independent-particle optics (64 atoms, 4×4×4 k-mesh, 738 bands, k·p interpolation between the k-points, spin-polarised): 9.4 min on 16 vCPUs (Intel Xeon).", "r²SCAN single point with independent-particle optics (64 atoms, 4×4×4 k-mesh, 1 k-point for the optics, 285 empty bands, spin-polarised): 7.7 min on 16 vCPUs (Intel Xeon).", "Together these used 5.3 vCPU-hours."]}}